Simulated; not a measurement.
{"formula": "Tl2MgPaSe4", "space_group": "P2/m", "property": "relaxed structure and formation energy", "method": {"name": "r²SCAN+rVV10", "program": "dft", "known_error": "On compounds of Pa to Cm in our tests, with or without rVV10, it missed over 50 measured formation enthalpies by 0.07 to 0.08 eV per atom and 147 volumes by 2.2% on average. Its competing phases and elements may have used any of our builds. Put on one zero, their energies agreed within 0.13 meV per atom in nine of ten, but about one magnetic run in fifty ended in another state."}, "notes": ["A learned potential took the relaxation's first steps, and DFT finished it. No distortion of lower symmetry was looked for, except any that an order of spins or orbitals brings, so the crystal may be unstable against one.", "In our tests the cohesive energies of Th to Cm missed by up to 1 eV per atom.", "Without spin–orbit coupling, which lowers free atoms of Tl, Pb, Bi and Po, the cohesive energy is too high.", "A label such as Tl1 counts that element's sites, in the structure's order.", "A partly filled 5f shell has several states in r²SCAN, and a calculation can end in one that is up to 0.1 eV per atom above the lowest, with another gap and another ranking of the magnetic orders.", "The moments on protactinium are the spins alone, without the orbital moment, which opposes the spin and is usually as large or larger. The real moments on protactinium, and their order, may be quite different, or they may vanish.", "Protactinium has no stable isotope, so this crystal is radioactive.", "r²SCAN+rVV10 can choose the wrong magnetic order, or give one to a crystal that really has none."], "values": {"formation_energy_eV_per_atom": -1.151, "cohesive_energy_eV_per_atom": 4.17, "band_gap_eV": 0.58, "gap_is_direct": false, "least_direct_gap_eV": 0.6, "density_g_per_cm3": 7.28, "volume_Å3_per_atom": 27.96, "magnetic_order": "antiferromagnetic", "kind_of_order_is_decided_in_this_method": true, "net_moment_μB_per_formula_unit": 0.0, "dimensions_of_bonding": 3, "is_polar": false, "nearest_neighbours_Å": {"Mg–Se": 2.8, "Pa–Se": 2.83, "Tl–Se": 3.26}, "neighbours": {"Tl1": "6 Se (4 at 3.26 and 2 at 3.29 Å) [TlSe₆ octahedron, angles 75 to 105°]", "Tl2": "6 Se (2 at 3.29 and 4 at 3.34 Å) [TlSe₆ octahedron, angles 77 to 103°]", "Mg": "6 Se (4 at 2.80 and 2 at 2.81 Å) [MgSe₆ octahedron, angles 84 to 96°]", "Pa": "6 Se (2 at 2.83 and 4 at 2.87 Å) [PaSe₆ octahedron]", "Se1": "2 Mg at 2.80 Å, 1 Pa at 2.83 Å and 3 Tl (1 at 3.29 and 2 at 3.34 Å)", "Se2": "1 Mg at 2.81 Å, 2 Pa at 2.87 Å and 3 Tl (2 at 3.26 and 1 at 3.29 Å)"}}, "structure": {"cell": {"a": 6.977, "b": 4.149, "c": 8.097, "beta": 107.41}, "sites": [["Tl", "1a", 0, 0, 0], ["Tl", "1e", 0.5, 0.5, 0], ["Mg", "1f", 0, 0.5, 0.5], ["Pa", "1g", 0.5, 0, 0.5], ["Se", "2m", 0.227, 0, 0.6971], ["Se", "2n", 0.2592, 0.5, 0.2923]], "relaxed_in": "r²SCAN+rVV10", "before_relaxation": {"source": "a calculated one from the Alexandria database", "space_group": "P2/m", "cell": {"a": 7.055, "b": 4.131, "c": 8.206, "beta": 107.06}, "sites": [["Tl", "1a", 0, 0, 0], ["Tl", "1e", 0.5, 0.5, 0], ["Mg", "1f", 0, 0.5, 0.5], ["Pa", "1g", 0.5, 0, 0.5], ["Se", "2m", 0.2265, 0, 0.6933], ["Se", "2n", 0.2644, 0.5, 0.2942]]}}, "notes_on_the_results": {"notes": ["Through its 6 Se, Tl1 shares edges with 6 Tl, 4 Mg and 2 Pa, and corners with 6 Pa. Through its 6 Se, Tl2 shares edges with 6 Tl, 2 Mg and 4 Pa, and corners with 6 Mg. Through its 6 Se, Mg shares edges with 6 Tl, 2 Mg and 4 Pa, and corners with 6 Tl. Through its 6 Se, Pa shares edges with 6 Tl, 4 Mg and 2 Pa, and corners with 6 Tl.", "The formation energy is relative to hcp Tl, hcp Mg, tetragonal Pa and trigonal Se.", "No energy above the hull was calculated in this method.", "Its gap is called direct or indirect in the zone of the magnetic cell, which is twice as large as the crystal's primitive cell and folds its bands. r²SCAN puts the filled 5f levels of protactinium too high and the empty ones too low, so the real gap may be much wider than r²SCAN's. The calculation leaves out spin–orbit coupling, which may narrow or close its gap. In our tests on 202 insulators with thallium, it took 0.15 eV off the gap in the median, and up to 1.0.", "The f electrons can settle in several states here, and a plain start needn't reach the lowest. So after a first relaxation and search of the magnetic orders, the DFT code searched for it, on coarse settings and with no symmetry imposed. The r²SCAN+rVV10 structure and order were then found again, starting from that search's orbitals, which may have less symmetry than the structure that is given. A lower state may still exist, as in a larger cell. Each search of the orbitals was also tried with a negligible U, of 10⁻⁶ eV, which can change where it ends. The crystal isn't compared with competing phases, since their orbitals weren't searched in that way. The ground state wasn't run with spin–orbit coupling, since such a run can't be started from chosen orbitals here."]}, "run_times": {"relaxation_and_ground_state": ["The learned potential PET-MAD, first guess at the structure, which DFT may not use (8 atoms): 10 s on 4 vCPUs (Intel Xeon).", "r²SCAN+rVV10 single point, 2 runs (8 atoms): 12 s (144 k-points, light settings) and 15 s (48 k-points, spin-polarised) on 4 vCPUs (Intel Xeon).", "r²SCAN+rVV10 single point, 17 runs (spin-polarised, light settings): from 7 s (8 atoms, 160 k-points) to 53 s (32 atoms, 42 k-points) on 16 vCPUs (Intel Xeon), summing to 5.9 min.", "r²SCAN+rVV10 relaxation, 3 runs (spin-polarised): from 37 s (8 atoms, 168 k-points, 6 steps) to 2.3 min (32 atoms, 96 k-points, 2 steps) on 16 vCPUs (Intel Xeon), summing to 3.9 min.", "r²SCAN+rVV10 search for the lowest filling of the orbitals, 2 runs (8 atoms, 12 k-points, spin-polarised, light settings): 97 s to 3.2 min each on 8 vCPUs (Intel Xeon).", "r²SCAN+rVV10 search for the lowest filling of the orbitals, 4 runs (spin-polarised, light settings): from 44 s (8 atoms, 12 k-points) to 5.6 min (16 atoms, 8 k-points) on 4 vCPUs (Intel Xeon), summing to 14 min.", "r²SCAN+rVV10 single point (8 atoms, 96 k-points, spin-polarised): 4.3 min on 8 vCPUs (Intel Xeon).", "r²SCAN+rVV10 single point, 17 runs: from 33 s (8 atoms, 54 k-points, light settings) to 16 min (16 atoms, 48 k-points, spin-polarised) on 4 vCPUs (Intel Xeon), summing to 2.1 h.", "r²SCAN+rVV10 relaxation (8 atoms, 96 k-points, spin-polarised, 8 steps): 16 min on 4 vCPUs (Intel Xeon).", "r²SCAN+rVV10 relaxation, 2 runs (spin-polarised, 2 steps): 8.1 min (8 atoms, 192 k-points) and 9.8 min (16 atoms, 96 k-points) on 16 vCPUs (Intel Xeon).", "r²SCAN+rVV10 single point with band energies, 2 runs (16 atoms, 96 k-points, spin-polarised): 5.4 min (bands at 53 k-points) and 7.7 min (bands at 149 k-points) on 16 vCPUs (Intel Xeon).", "Together these used 22 vCPU-hours."]}}